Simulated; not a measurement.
{"formula": "Ca2Ir2ZnGa3", "space_group": "Cm", "property": "Bader charges", "method": {"name": "r²SCAN, with Bader's analysis of the density", "program": "our DFT code", "known_error": "In our tests on over 100 crystals, our DFT code's and VASP's mean charges of an element differed by 0.01 e in the median, and by about 0.3 e at most, in perchlorates, where our DFT code's match a calculation with all the electrons."}, "notes": ["A Bader charge is not an oxidation state: in a salt it's usually smaller, and in an alloy it also counts how the atoms share the space.", "Our own script averages the atoms' charges, and gives any maximum of the density on a bond between two like atoms of a non-metal or metalloid to those atoms.", "Electrons between the atoms, as in an electride, count as an atom's unless the density has a maximum there.", "The values leave out spin–orbit coupling."], "values": {"mean_charges_e": {"Ca": 1.4, "Ir": -1.59, "Zn": 0.05, "Ga": 0.11}, "mean_basin_volumes_Å3": {"Ca": 13.8, "Ir": 26.2, "Zn": 18.0, "Ga": 18.7}}, "structure": {"cell": {"a": 10.48, "b": 4.149, "c": 7.089, "beta": 90.62}, "sites": [["Ca", "2a", 0, 0, 0], ["Ca", "2a", 0.127, 0, 0.5044], ["Ir", "2a", 0.2766, 0, 0.9985], ["Ir", "2a", 0.8479, 0, 0.5159], ["Zn", "2a", 0.402, 0, 0.3113], ["Ga", "2a", 0.411, 0, 0.6971], ["Ga", "2a", 0.7144, 0, 0.8121], ["Ga", "2a", 0.7329, 0, 0.201]], "relaxed_in": "r²SCAN", "starting_structure": "a calculated one from the Open Quantum Materials Database"}, "ground_state": {"method": "r²SCAN", "program": "our DFT code", "energy_above_hull_meV_per_atom": 39, "magnetic_order": "none"}, "run_times": {"this_property": ["Our DFT code, r²SCAN single point with Bader charges (8 atoms, 576 k-points): 27 s on 16 vCPUs (AMD EPYC)."]}}